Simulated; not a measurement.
{"material": "amorphous SiO₂/largely crystalline HfO₂ with an oxide layer of 50% Bi and 50% Sc, at 3.6×10¹⁴ cations/cm²", "family": "thinner and thicker dipole layers between amorphous silica and largely crystalline hafnia", "design": {"dopant": "Sc", "codopant": "Bi", "share": 50, "cations": 4}, "added_cations_1e14_per_cm2": {"Bi": 1.81, "Sc": 1.81}, "method": "Learned potentials made this structure. NEP89 quenched the two films, and PET-MAD relaxed them, and then, with every mass set to 25 u, melted the middle of the stack at 5000 K, held it at 3200 K for 4.5 ps, cooled it to 1400 K in 9 ps and then to 100 K, and relaxed it. r²SCAN at 500 eV (PAW, Γ point, dipole correction) then relaxed it for up to 12 steps, towards 0.12 eV/Å. Atoms tagged 0 stayed where the potentials put them, and those tagged 2 moved as one body. The undoped stacks' and crystalline oxides' values were calculated beforehand in the DFT code, with the same PAW files. A threshold shift is the vacuum step of a blank, which is the same stack with a layer of HfO₂, less this stack's. The blank's layer has as many cations as this one. What HSE06 adds to the blank is taken from a blank with eight. No cell was tested for whether bonds still join the silica to the hafnia.", "check_against_measurements": "At this dose the method failed its check. With La, Al and Y, mean shifts from the blank were 0.165 V off, where predicting no shift gives 0.166, though the three came out in the measured order. From the stack with no layer, which wasn't the check's zero, they were 0.05 V off. The measured values were interpolated or scaled from other doses, and the other elements and quantities are unchecked at this one. No measured shift was compared for Bi. Measured with Sc alone, in other stacks: −0.05 V for a whole film of its oxide, with fixed charge taken out (Adachi et al., ECS Transactions 11(4), 157, 2007).", "limits": "There is no silicon channel, gate metal or fixed charge, and the layer was put at the interface by hand. The potentials have no explicit long-range electrostatics. PET-MAD's energies favour large dipoles more than r²SCAN's do, so it probably exaggerates differences between layers. The slab's free faces can set its gap. The melt's height is fixed by an assumed volume for each oxide, which the added thickness mostly repeats.", "note": "This is one small glass. Its step scatters from glass to glass by 0.6 to 1.2 V, depending on the layer, so only the mean of many is a prediction. A state's shares are as the DFT code divides it among the atoms, and another division would give other shares.", "zero_of_the_shifts": "The blank only adds HfO₂ to HfO₂, which should shift nothing, yet its vacuum step lies 0.21 ± 0.05 V from that of the stack with no layer, for an unknown cause. So the zero of these shifts is unsure by about that much, and those from the blank were mostly more negative than the measured ones.", "threshold_shift_of_all_cells_V": {"mean": -0.332, "standard_error": 0.062, "cells": 126, "mean_from_the_stack_with_no_layer": -0.119}, "r2SCAN": {"vacuum_step_hafnia_less_silica_eV": -2.249, "slab_gap_eV": 4.007, "highest_filled_state_shares": {"Si": 0.02, "O": 0.94, "Hf": 0.01, "Bi": 0.02, "Sc": 0.01}, "lowest_empty_state_shares": {"Si": 0.0, "O": 0.36, "Hf": 0.47, "Bi": 0.01, "Sc": 0.16}, "threshold_shift_V": -0.158, "largest_force_left_eV_per_angstrom": 0.07, "dopants": {"Bi": {"effective_coordination_number": 3.91, "oxygen_bond_angstrom": 2.204, "share_of_its_oxygens_on_Si": 0.62, "share_of_its_oxygens_on_Hf": 0.5}, "Sc": {"effective_coordination_number": 4.14, "oxygen_bond_angstrom": 2.042, "share_of_its_oxygens_on_Si": 0.44, "share_of_its_oxygens_on_Hf": 0.67}}, "Si_O_Si_bridges": 39, "oxygens_on_one_Si": 18, "O_O_bonds": 0}, "structure_from_the_learned_potentials": {"cell_angstrom": [10.5, 10.5, 28.0], "elements": "Si O O O O O Si O O O O O Si Si O Si O O O Si O O O Si O Si Si Si O O Si Si O Si Si Si O O O Si Si O Si O O Si O O O O O Si O Si O O O O Si O Si O Si O O O O O O O O O O O O O O O Hf Hf O O O O O Hf Hf Hf Hf O O O O O O O Hf O Hf Hf O Hf O Hf Hf O O O O O Hf O O O O O O Hf O O O Hf O O Hf Hf O Hf O O Hf O Hf Hf O Hf O O O O O O Hf Hf O Bi Sc O O Bi O O O Sc", "tags": "1101111100111111100001001000011101100010000010000010101010100010111001111112221212212121112122112122222122211121121221121211111222122122111222111111111111", "positions_angstrom": [[10.497, 0.663, 11.509], [9.276, 8.34, 13.708], [5.498, 1.942, 7.84], [9.188, 7.624, 16.595], [9.755, 1.522, 12.692], [3.357, 8.372, 9.716], [2.537, 7.021, 9.437], [1.086, 0.034, 17.208], [8.62, 5.064, 6.74], [3.021, 6.167, 8.046], [3.482, 9.686, 14.029], [9.116, 5.152, 14.215], [6.068, 8.534, 10.975], [9.918, 4.232, 15.35], [1.437, 8.401, 15.637], [7.829, 4.571, 13.322], [5.896, 6.938, 11.14], [2.45, 4.68, 5.837], [6.457, 4.384, 8.069], [3.416, 8.642, 6.301], [3.221, 0.674, 7.48], [8.335, 5.753, 9.269], [1.993, 8.897, 7.097], [6.089, 3.212, 7.018], [6.615, 5.675, 13.475], [8.752, 9.887, 7.362], [2.376, 6.126, 6.532], [6.188, 8.374, 7.852], [5.011, 3.895, 6.014], [3.822, 1.369, 9.905], [1.292, 5.609, 11.836], [10.017, 1.427, 14.287], [9.232, 0.253, 6.063], [8.962, 5.728, 10.755], [8.836, 8.591, 12.177], [0.744, 7.982, 7.624], [3.233, 3.182, 7.833], [9.786, 8.64, 7.535], [0.998, 7.529, 9.143], [7.53, 5.58, 7.856], [8.826, 3.444, 6.641], [0.48, 1.343, 7.68], [0.002, 1.269, 6.121], [3.533, 9.895, 5.271], [1.828, 4.188, 12.405], [3.462, 3.5, 6.233], [7.404, 2.807, 6.17], [4.726, 8.61, 7.234], [8.807, 0.345, 8.682], [3.287, 2.171, 5.327], [8.167, 4.674, 11.74], [3.953, 1.818, 8.382], [0.93, 6.582, 13.099], [2.821, 0.724, 5.874], [2.447, 6.165, 10.81], [9.991, 2.781, 5.714], [0.075, 2.896, 14.752], [9.069, 2.975, 8.183], [5.39, 6.065, 12.4], [6.768, 6.92, 7.434], [9.789, 1.638, 8.74], [0.836, 6.633, 6.693], [3.948, 3.084, 15.612], [7.237, 9.408, 7.188], [4.889, 9.447, 11.649], [10.304, 1.689, 10.246], [0.011, 5.306, 10.868], [3.229, 7.18, 5.62], [1.272, 0.677, 5.36], [8.862, 7.245, 11.304], [3.038, 1.867, 15.165], [6.301, 8.777, 9.424], [6.046, 8.535, 18.254], [0.722, 8.848, 19.062], [3.458, 5.287, 19.074], [10.054, 5.362, 22.68], [1.997, 5.368, 22.719], [7.566, 3.62, 20.911], [6.95, 1.725, 15.375], [0.849, 0.113, 22.3], [5.39, 2.742, 16.309], [10.092, 3.612, 20.723], [1.999, 8.862, 22.719], [0.638, 0.308, 14.376], [4.799, 5.374, 22.661], [4.924, 10.455, 18.318], [3.43, 8.867, 21.185], [8.944, 3.623, 18.421], [2.127, 8.627, 17.611], [8.726, 9.101, 18.78], [4.801, 1.874, 22.663], [8.8, 0.996, 15.278], [10.091, 7.114, 20.723], [4.84, 7.119, 20.703], [6.956, 3.152, 18.426], [3.598, 8.83, 19.092], [8.682, 5.37, 21.207], [1.129, 6.768, 17.962], [8.682, 1.87, 21.207], [0.85, 7.115, 22.302], [7.568, 7.122, 20.912], [6.09, 0.122, 22.295], [4.799, 8.872, 22.659], [0.056, 7.25, 14.796], [0.851, 3.614, 22.302], [2.311, 0.114, 20.901], [4.839, 3.617, 20.706], [1.563, 0.277, 11.549], [7.371, 3.181, 13.978], [3.622, 10.032, 16.895], [6.092, 3.621, 22.294], [6.556, 0.297, 17.038], [3.592, 7.12, 16.973], [7.239, 5.372, 22.724], [4.125, 4.079, 14.353], [2.314, 3.617, 20.904], [10.055, 8.87, 22.679], [2.285, 0.032, 15.324], [6.024, 0.558, 14.175], [2.001, 1.864, 22.719], [0.512, 3.75, 18.128], [6.092, 7.122, 22.291], [5.799, 5.544, 17.781], [4.202, 1.791, 18.857], [4.786, 6.989, 18.613], [5.112, 3.61, 18.406], [8.846, 5.557, 19.05], [3.431, 1.867, 21.187], [7.242, 1.873, 22.729], [7.564, 0.124, 20.913], [1.843, 4.963, 17.612], [7.239, 8.873, 22.725], [3.43, 5.369, 21.187], [10.192, 0.036, 18.632], [2.311, 7.117, 20.9], [8.682, 8.873, 21.206], [8.813, 3.812, 16.452], [0.577, 5.312, 15.8], [9.137, 1.705, 19.043], [4.838, 0.12, 20.706], [10.059, 1.864, 22.676], [10.09, 0.11, 20.72], [9.792, 7.292, 18.521], [5.306, 9.286, 13.731], [3.402, 3.944, 16.873], [5.119, 6.314, 15.458], [3.172, 10.103, 10.644], [7.203, 8.981, 12.118], [6.151, 8.259, 15.358], [3.598, 3.192, 12.449], [4.758, 4.748, 11.77], [4.604, 7.109, 13.398], [9.645, 9.763, 11.425], [7.391, 8.928, 16.88]]}, "structure_after_r2SCAN": {"cell_angstrom": [10.5, 10.5, 28.0], "elements": "Si O O O O O Si O O O O O Si Si O Si O O O Si O O O Si O Si Si Si O O Si Si O Si Si Si O O O Si Si O Si O O Si O O O O O Si O Si O O O O Si O Si O Si O O O O O O O O O O O O O O O Hf Hf O O O O O Hf Hf Hf Hf O O O O O O O Hf O Hf Hf O Hf O Hf Hf O O O O O Hf O O O O O O Hf O O O Hf O O Hf Hf O Hf O O Hf O Hf Hf O Hf O O O O O O Hf Hf O Bi Sc O O Bi O O O Sc", "tags": "1101111100111111100001001000011101100010000010000010101010100010111001111112221212212121112122112122222122211121121221121211111222122122111222111111111111", "positions_angstrom": [[10.46, 0.54, 11.446], [9.345, 8.317, 13.668], [5.498, 1.942, 7.84], [9.278, 7.494, 16.465], [9.696, 1.316, 12.669], [3.381, 8.354, 9.711], [2.549, 7.012, 9.42], [1.214, -0.088, 17.1], [8.62, 5.064, 6.74], [3.021, 6.167, 8.046], [3.562, 9.59, 13.878], [9.161, 5.036, 14.072], [6.091, 8.461, 10.932], [9.982, 4.134, 15.196], [1.541, 8.295, 15.502], [7.883, 4.426, 13.188], [5.901, 6.863, 11.019], [2.45, 4.68, 5.837], [6.457, 4.384, 8.069], [3.416, 8.642, 6.301], [3.221, 0.674, 7.48], [8.359, 5.754, 9.245], [1.993, 8.897, 7.097], [6.089, 3.212, 7.018], [6.668, 5.533, 13.303], [8.752, 9.887, 7.362], [2.376, 6.126, 6.532], [6.188, 8.374, 7.852], [5.011, 3.895, 6.014], [3.811, 1.368, 9.911], [1.341, 5.517, 11.746], [10.072, 1.289, 14.238], [9.232, 0.253, 6.063], [9.018, 5.612, 10.702], [8.868, 8.48, 12.137], [0.744, 7.982, 7.624], [3.233, 3.182, 7.833], [9.786, 8.64, 7.535], [1.013, 7.532, 9.145], [7.53, 5.58, 7.856], [8.826, 3.444, 6.641], [0.48, 1.343, 7.68], [0.002, 1.269, 6.121], [3.533, 9.895, 5.271], [1.88, 4.103, 12.324], [3.462, 3.5, 6.233], [7.404, 2.807, 6.17], [4.726, 8.61, 7.234], [8.807, 0.345, 8.682], [3.287, 2.171, 5.327], [8.244, 4.48, 11.613], [3.953, 1.818, 8.382], [0.968, 6.495, 12.997], [2.821, 0.724, 5.874], [2.5, 6.116, 10.763], [9.991, 2.781, 5.714], [0.124, 2.784, 14.618], [9.069, 2.975, 8.183], [5.424, 5.945, 12.257], [6.768, 6.92, 7.434], [9.789, 1.638, 8.74], [0.836, 6.633, 6.693], [4.037, 2.98, 15.44], [7.237, 9.408, 7.188], [4.942, 9.394, 11.606], [10.292, 1.65, 10.253], [0.074, 5.209, 10.763], [3.229, 7.18, 5.62], [1.272, 0.677, 5.36], [8.894, 7.072, 11.379], [3.133, 1.76, 14.987], [6.337, 8.782, 9.408], [6.133, 8.394, 18.116], [0.8, 8.705, 18.906], [3.541, 5.153, 18.914], [10.156, 5.22, 22.522], [2.099, 5.226, 22.561], [7.667, 3.478, 20.753], [7.046, 1.609, 15.307], [0.951, -0.029, 22.142], [5.453, 2.614, 16.175], [10.193, 3.47, 20.565], [2.1, 8.72, 22.561], [0.728, 0.21, 14.305], [4.9, 5.232, 22.503], [5.013, 10.309, 18.184], [3.531, 8.725, 21.027], [9.032, 3.485, 18.272], [2.22, 8.496, 17.463], [8.815, 8.955, 18.645], [4.902, 1.732, 22.505], [8.902, 0.872, 15.296], [10.193, 6.972, 20.565], [4.942, 6.977, 20.544], [7.045, 2.993, 18.251], [3.686, 8.684, 18.94], [8.784, 5.228, 21.049], [1.225, 6.633, 17.816], [8.783, 1.728, 21.049], [0.951, 6.973, 22.144], [7.669, 6.98, 20.754], [6.192, -0.02, 22.137], [4.9, 8.729, 22.501], [0.132, 7.175, 14.685], [0.952, 3.472, 22.144], [2.413, -0.028, 20.743], [4.941, 3.475, 20.548], [1.531, 0.168, 11.49], [7.443, 3.05, 13.89], [3.733, 9.898, 16.747], [6.193, 3.479, 22.136], [6.639, 0.167, 16.939], [3.701, 6.983, 16.801], [7.34, 5.23, 22.566], [4.247, 3.966, 14.187], [2.415, 3.475, 20.746], [10.156, 8.728, 22.521], [2.398, -0.076, 15.197], [6.138, 0.433, 14.109], [2.102, 1.721, 22.561], [0.606, 3.598, 17.958], [6.193, 6.98, 22.133], [5.897, 5.4, 17.65], [4.276, 1.651, 18.713], [4.872, 6.842, 18.456], [5.2, 3.461, 18.248], [8.945, 5.413, 18.906], [3.532, 1.725, 21.029], [7.343, 1.731, 22.571], [7.665, -0.019, 20.755], [1.916, 4.826, 17.445], [7.34, 8.731, 22.567], [3.531, 5.227, 21.029], [10.286, -0.099, 18.481], [2.412, 6.975, 20.742], [8.783, 8.731, 21.048], [8.891, 3.728, 16.319], [0.643, 5.204, 15.656], [9.228, 1.564, 18.895], [4.94, -0.022, 20.548], [10.16, 1.722, 22.518], [10.191, -0.032, 20.562], [9.891, 7.149, 18.378], [5.399, 9.181, 13.653], [3.475, 3.838, 16.691], [5.225, 6.161, 15.306], [3.196, 10.064, 10.645], [7.224, 8.839, 12.105], [6.25, 8.11, 15.243], [3.637, 3.08, 12.281], [4.796, 4.639, 11.601], [4.662, 6.974, 13.297], [9.626, 9.631, 11.302], [7.486, 8.803, 16.752]]}, "run_times": ["melt and quench of 2 cells with the learned potential PET-MAD, 64 runs (154 atoms): 2,175 to 4,203 s each on 4 vCPUs (AMD EPYC, Intel Xeon).", "r²SCAN relaxation, 128 runs (154 atoms): 75 to 1,168 s each on 16 vCPUs (AMD EPYC, Intel Xeon).", "HSE06 single point, 4 runs (154 atoms): 345 to 671 s each on 16 vCPUs (AMD EPYC, Intel Xeon)."]}